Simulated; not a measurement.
{"formula": "Ba2IrAl2", "space_group": "R-3m", "property": "Mössbauer parameters", "of": {"nucleus": "193Ir"}, "method": {"name": "r²SCAN", "program": "dft", "known_error": "These runs use the DFT code's usual PAW data, as the ground state did."}, "notes": ["The hyperfine field rests on the calculated magnetic order, leaves out its orbital and dipolar parts, which can be as large, and isn't given as a value. It has hardly been tested at this nucleus, and may be several times off.", "Spin–orbit coupling is left out, which can move the gradients at and beside Ir. In our tests it moved some heavy elements' by next to nothing, and Bi's in Bi₂Se₃ by over half.", "The gradients are those of the magnetic state, whose order, uneven filling of the orbitals or slight distortion can give a site a gradient or an asymmetry that the structure's symmetry forbids.", "The remaining notes are on the crystal's structure and ground state.", "r²SCAN can give a metal moments that are too large, or that the real one lacks, and can choose the wrong order."], "structure": {"cell": {"a": 4.319, "c": 29.687}, "sites": [["Ba", "6c", 0, 0, 0.4326], ["Ir", "3a", 0, 0, 0], ["Al", "6c", 0, 0, 0.3167]], "relaxed_in": "r²SCAN", "starting_structure": "a calculated one from the Alexandria database"}, "values": {"sites": {"Ir": {"isomer_shift_mm_per_s": 0.7, "quadrupole_splitting_mm_per_s": 1.82, "Vzz_1e21_V_per_m2": 11.8, "asymmetry": 0, "Vzz_axis": "along c", "contact_hyperfine_field_T": null}}}, "ground_state": {"method": "r²SCAN", "program": "dft", "energy_above_hull_meV_per_atom": null, "magnetic_order": "antiferromagnetic"}, "notes_on_the_results": {"notes": ["The parameters are for atoms at rest. Velocities are for the γ ray of 73 keV. The splitting has the sign of eQVzz, for the ground level's tabulated quadrupole moment Q of +751 mb (Stone, IAEA, INDC(NDS)-0833, 2021).", "At Ir the calculation gives a contact hyperfine field of size 5.4 T.", "The isomer shift is against Ir metal, from the density at the nucleus by a straight line that is fitted to the measured shifts of 7 sites. So few sites make the known error itself unsure, and five of them are complex ions, which we calculated in salts of our own choice.", "The remaining notes are on the crystal's structure and ground state.", "We don't give the energy above the hull, which is in doubt."]}, "run_times": {"this_property": ["r²SCAN single point with electric field gradients (10 atoms, 1,568 k-points, spin-polarised): 2.1 min on 16 vCPUs (Intel Xeon).", "r²SCAN single point with electric field gradients on a coarser k-mesh as a check, 3 runs (10 atoms, 675 k-points, spin-polarised): 2.0 to 5.0 min each on 4 vCPUs (Intel Xeon), summing to 9.7 min.", "r²SCAN search for the lowest filling of the orbitals with electric field gradients on a coarser k-mesh as a check (10 atoms, 675 k-points, spin-polarised): 4.4 min on 4 vCPUs (Intel Xeon).", "Together these used 90 vCPU-minutes."]}}